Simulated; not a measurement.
{"formula": "RhPdAs", "space_group": "F-43m", "property": "plasma frequency and Fermi velocity", "method": {"name": "r²SCAN", "program": "The DFT code and BoltzTraP2 26.3.1", "known_error": "In our tests on 28 metals, its plasma frequencies missed the measured ones by 13% in the median and were mostly too high, most of all in the magnets Fe and FeSn, at 1.7 and 2.6 times the measured."}, "notes": ["BoltzTraP2 interpolated the bands from 145 irreducible k-points. The sums over the Fermi surface are at 300 K, without spin–orbit coupling. The plasma frequency is Drude's, unscreened. All electrons are taken to have one mean free path λ, which isn't calculated. Correlations that make electrons heavier are left out."], "caution": "The crystal's structure or ground state is in some doubt; see the notes after the results.", "values": {"plasma_frequency_eV": 5.1, "rms_fermi_velocity_1e5_m_per_s": 5.06, "resistivity_times_mean_free_path_1e-16_ohm_m2": 11.8}, "structure": {"cell": {"a": 5.772}, "sites": [["Rh", "4a", 0, 0, 0], ["Pd", "4b", 0.5, 0.5, 0.5], ["As", "4c", 0.25, 0.25, 0.25]], "relaxed_in": "r²SCAN", "starting_structure": "a calculated one from the Alexandria database"}, "ground_state": {"method": "r²SCAN", "program": "dft", "energy_above_hull_meV_per_atom": 85, "magnetic_order": "none"}, "notes_on_the_results": {"notes": ["On their own k-mesh, these sums have 0.62 states per eV and atom at the Fermi level.", "The remaining notes are on the crystal's structure and ground state.", "The crystal lies 85 meV per atom above another structure of this formula, one from our own calculations in space group Pnma."]}, "run_times": {"this_property": ["r²SCAN single point with band energies, 3 runs (3 atoms, 1,024 k-points): from 9 s (bands at 72 k-points) to 33 s (bands at 320 k-points) on 4 vCPUs (Intel Xeon), summing to 53 s.", "BoltzTraP2, band interpolation and Boltzmann transport, 2 runs (3 atoms, 3 bands): 12 s (72 irreducible k-points) and 14 s (145 irreducible k-points) on 4 vCPUs (Intel Xeon).", "Together these used 5.3 vCPU-minutes."]}}